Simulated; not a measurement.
{"formula": "Ag2PdSnF8", "space_group": "P-1", "property": "surface energy and band edges", "of": {"face": "(0 1 0)", "termination": "Ag, with F at 1.00 Å beneath it as cut"}, "method": {"name": "r²SCAN on a slab, with HSE06 for the band edges that are marked so", "program": "dft", "known_error": "In our tests on ten faces, ionisation energies were on average 0.4 eV off in HSE06 and 0.8 in r²SCAN, and up to 1.1 and 1.7 too low (MgO), and seven faces' affinities 0.3 and 0.4 eV off on average, and up to 0.9 and 1.2; the surface energy is untested."}, "notes": ["The cut parts a slightly buckled plane of atoms, and a face that ends in the whole plane can have very different values.", "The cut breaks 17.2 Ag–F (2.37 to 2.60 Å) bonds per nm², for the two new faces together.", "The slab is bare and stoichiometric. A learned potential (PET-OMat) chose its cut and starting positions, from which r²SCAN relaxed it, with its middle held. A reconstruction may have been missed.", "The values leave out spin–orbit coupling.", "The remaining notes are on the crystal's structure and ground state.", "r²SCAN puts Cu's and Ag's filled d levels too high, so such a compound's gap is typically 1 to 2 eV too narrow, and can close."], "caution": "Some of these results are doubtful; see the notes after them.", "values": {"surface_energy_J_per_m2": 0.28, "ionisation_energy_eV": 6.61, "electron_affinity_eV": 5.29, "ionisation_energy_hse06_eV": 7.62, "electron_affinity_hse06_eV": 4.64, "gap_at_face_eV": 1.33, "tensile_surface_stress_averaged_over_directions_N_per_m": -0.4, "outer_atoms_move_out_from_slab_middle_A": {"Ag": -1.0}}, "structure": {"cell": {"a": 4.857, "b": 5.251, "c": 7.202, "alpha": 84.71, "beta": 87.82, "gamma": 85.19}, "sites": [["Ag", "2i", 0.4342, 0.5109, 0.7518], ["Pd", "1a", 0, 0, 0], ["Sn", "1b", 0, 0, 0.5], ["F", "2i", 0.1357, 0.1256, 0.7376], ["F", "2i", 0.1197, 0.2972, 0.3445], ["F", "2i", 0.3076, 0.7352, 1.0121], ["F", "2i", 0.3519, 0.7965, 0.461]], "relaxed_in": "r²SCAN", "starting_structure": "a calculated one from the Alexandria database", "slab": {"atoms": 48, "thickness_A": 20.8, "surface_cell": {"a": 4.86, "b": 7.2, "gamma": 92.2}}}, "ground_state": {"method": "r²SCAN", "program": "dft", "energy_above_hull_meV_per_atom": 48, "magnetic_order": "none"}, "notes_on_the_results": {"notes": ["Relaxing moves Ag atoms by up to 1.4 Å, so the values are of a face that has rearranged, and may no longer end as it was cut."]}, "run_times": {"this_property": ["The learned potential PET-OMat, first guess at the structure, which DFT may not use (12 atoms): 9 s on 4 vCPUs (Intel Xeon).", "The learned potential PET-OMat, screening and relaxations of candidate slabs, 3 runs (at most 128 atoms): from 2.1 min (1 face) to 7.7 min (16 faces) on 16 vCPUs (Intel Xeon), summing to 12 min.", "r²SCAN relaxation in a fixed cell, 7 runs (cell with vacuum): from 23 s (48 atoms, 12 k-points, 3 steps) to 63 s (36 atoms, 12 k-points, 14 steps) on 16 vCPUs (AMD EPYC), summing to 4.7 min.", "r²SCAN single point, 7 runs (cell with vacuum): from 10 s (36 atoms, 15 k-points) to 23 s (60 atoms, 9 k-points) on 16 vCPUs (AMD EPYC), summing to 2.0 min.", "r²SCAN single point, 6 runs: from 11 s (12 atoms, 63 k-points) to 25 s (36 atoms, 6 k-points, cell with vacuum) on 4 vCPUs (AMD EPYC), summing to 1.8 min.", "r²SCAN single point with band energies, 3 runs (cell with vacuum): from 38 s (48 atoms, 15 k-points, bands at 29 k-points) to 51 s (60 atoms, 12 k-points, bands at 29 k-points) on 16 vCPUs (AMD EPYC), summing to 2.2 min.", "r²SCAN single point with band energies, 2 runs (12 atoms, bands at 1 k-point): 11 s (48 k-points) and 15 s (90 k-points) on 4 vCPUs (AMD EPYC).", "HSE06 single point with band energies (12 atoms, 90 k-points, bands at 4 k-points): 34 s on 16 vCPUs (AMD EPYC).", "HSE06 single point, 3 runs (36 atoms, cell with vacuum): from 36 s to 56 s (both of those: 6 k-points) on 16 vCPUs, summing to 2.4 min.", "Together these used 6.6 vCPU-hours.", "These runs were for 4 cuts of its faces together."]}}